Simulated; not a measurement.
{"material": "amorphous SiO₂/largely crystalline HfO₂ with an oxide layer of 75% Gd and 25% Ba", "family": "dipole layers between amorphous silica and largely crystalline hafnia", "design": {"dopant": "Ba", "codopant": "Gd", "share": 75}, "added_cations_1e14_per_cm2": {"Ba": 1.81, "Gd": 5.44}, "method": "Learned potentials made this structure. NEP89 quenched the two films, and PET-MAD relaxed them, and then, with every mass set to 25 u, melted the middle of the stack at 5000 K, held it at 3200 K for 4.5 ps, cooled it to 1400 K in 9 ps and then to 100 K, and relaxed it. r²SCAN in VASP at 420 eV (PAW, Γ point, dipole correction) then relaxed it for up to 12 steps, towards 0.12 eV/Å. Atoms tagged 0 stayed where the potentials put them, and those tagged 2 moved as one body. A threshold shift is the vacuum step of a blank, which is the same stack with a layer of HfO₂, less this stack's. The learned potential is poor for open 4f shells, so it melted Y in place of Gd, and only the DFT relaxation tells the two apart. There Gd is trivalent, with its 4f electrons held in the core, so their levels are left out of the gap. Our DFT code has no PAW file of Eu, Gd or Yb with 4f in the core, so VASP calculated these cells. The undoped ones are our DFT code's.", "check_against_measurements": "This method missed its check: for six elements, differences between mean shifts were 0.32 V off, where 0.25 was allowed and predicting no change gives 0.44. That supports a large change's direction, and not its size. The other quantities are unchecked. No measured shift was compared for Ba. Measured with Gd alone, in other stacks: about −0.35 V from a cap of unknown dose, though +0.11 V without the gate's silicon overlayer (Caraveo-Frescas et al., Applied Physics Letters, 2012).", "limits": "There is no silicon channel, gate metal or fixed charge, and the layer was put at the interface by hand. The potentials have no explicit long-range electrostatics. PET-MAD's energies favour large dipoles more than r²SCAN's do, so it probably exaggerates differences between layers. The slab's free faces can set its gap. The melt's height is fixed by an assumed volume for each oxide, which the added thickness mostly repeats.", "note": "This is one small glass. Its step scatters from glass to glass by 0.6 to 1.2 V, depending on the layer, so only the mean of many is a prediction. A state's shares are of its weight inside VASP's PAW spheres, and another division would give other shares.", "zero_of_the_shifts": "The blank only adds HfO₂ to HfO₂, which should shift nothing, yet its vacuum step lies 0.26 ± 0.05 V from that of the stack with no layer, for an unknown cause. So the zero of these shifts is unsure by about that much, and those from the blank were mostly more negative than the measured ones.", "threshold_shift_of_all_cells_V": {"mean": -0.857, "standard_error": 0.074, "cells": 128, "mean_from_the_stack_with_no_layer": -0.592}, "r2SCAN": {"vacuum_step_hafnia_less_silica_eV": -1.012, "slab_gap_eV": 4.294, "highest_filled_state_shares": {"O": 0.9, "Si": 0.0, "Hf": 0.03, "Gd": 0.06, "Ba": 0.0}, "lowest_empty_state_shares": {"O": 0.15, "Si": 0.0, "Hf": 0.85, "Gd": 0.01, "Ba": 0.0}, "threshold_shift_V": -0.538, "largest_force_left_eV_per_angstrom": 0.374, "dopants": {"Ba": {"effective_coordination_number": 6.39, "oxygen_bond_angstrom": 2.834, "share_of_its_oxygens_on_Si": 0.73, "share_of_its_oxygens_on_Hf": 0.33}, "Gd": {"effective_coordination_number": 5.3, "oxygen_bond_angstrom": 2.292, "share_of_its_oxygens_on_Si": 0.19, "share_of_its_oxygens_on_Hf": 0.81}}, "Si_O_Si_bridges": 43, "oxygens_on_one_Si": 10, "O_O_bonds": 0}, "structure_from_the_learned_potentials": {"cell_angstrom": [10.5, 10.5, 29.0], "elements": "O O Si O O O O O O O Si O O O Si Si O O Si Si O O Si Si O O Si O Si Si O Si Si Si Si Si O Si Si O Si O Si O O O O O Si O O O O O O Si O O O O O O O Si O O Si O O O O O Hf O O Hf O O O O O Hf Hf Hf O Hf O O O O Hf O O O Hf O O Hf Hf O O O O O O O Hf O O O Hf Hf Hf O O O O O O O O Hf O O O Hf Hf Hf O Hf O Hf O O Hf O O O O Hf Hf Hf O O Gd Gd O Gd O O O O Gd O Gd Ba O O Ba O O Gd O", "tags": "0101110100101101000010010111110001110000000001010000111101111101111110002112122122111122222122111122112112122111211221212211211212222112112212211111111111111111111", "positions_angstrom": [[8.918, 8.432, 8.448], [3.265, 4.497, 17.97], [9.775, 1.052, 7.214], [1.203, 9.976, 10.044], [10.035, 8.369, 10.981], [7.805, 0.077, 10.971], [4.837, 8.443, 8.046], [0.732, 1.616, 16.821], [6.283, 1.078, 8.662], [0.777, 1.049, 6.627], [6.745, 8.1, 11.993], [5.702, 6.305, 5.618], [3.501, 8.906, 14.169], [4.732, 6.618, 10.006], [7.134, 6.383, 6.49], [2.481, 9.724, 13.253], [3.78, 4.45, 5.363], [2.109, 9.531, 5.502], [1.842, 8.138, 6.344], [5.511, 2.351, 8.016], [9.197, 7.209, 18.766], [2.535, 3.349, 7.317], [4.111, 5.93, 6.014], [7.873, 4.074, 10.438], [6.579, 3.515, 7.794], [1.785, 8.633, 12.294], [0.604, 0.99, 9.981], [4.29, 4.669, 11.99], [1.127, 8.567, 10.845], [9.104, 7.643, 9.877], [4.159, 5.885, 7.637], [8.142, 3.76, 7.516], [2.794, 3.078, 8.886], [10.027, 5.018, 12.666], [1.047, 5.758, 10.12], [9.649, 7.11, 15.015], [8.94, 2.442, 6.915], [2.239, 0.499, 6.2], [9.228, 8.556, 6.858], [8.087, 7.658, 6.088], [5.133, 6.892, 8.481], [8.111, 5.044, 6.491], [3.501, 2.99, 6.052], [4.367, 2.756, 9.085], [4.866, 2.257, 6.542], [0.11, 1.615, 11.362], [2.849, 6.98, 5.695], [6.483, 4.836, 10.461], [3.508, 9.333, 8.376], [3.264, 0.193, 7.482], [6.653, 6.576, 8.032], [2.259, 8.384, 7.913], [7.688, 7.619, 10.694], [10.023, 6.24, 9.585], [1.791, 7.206, 10.191], [4.512, 10.243, 11.209], [0.204, 7.961, 6.4], [2.011, 4.514, 9.541], [7.558, 2.504, 10.729], [5.977, 6.651, 12.283], [3.403, 0.215, 12.306], [1.386, 0.151, 13.938], [8.663, 4.085, 9.027], [6.807, 1.087, 10.269], [3.702, 9.795, 9.889], [8.73, 4.597, 11.738], [5.25, 5.637, 11.196], [1.939, 1.907, 9.578], [0.789, 5.242, 11.671], [9.102, 10.183, 6.605], [2.8, 1.732, 5.27], [9.939, 0.973, 8.834], [10.494, 7.263, 23.304], [4.958, 7.018, 19.216], [8.692, 3.825, 16.287], [6.993, 2.016, 23.306], [6.755, 1.54, 18.243], [1.746, 3.309, 23.678], [3.493, 0.54, 21.917], [7.116, 5.528, 18.291], [10.492, 8.515, 21.72], [3.493, 2.014, 23.304], [3.32, 3.28, 19.547], [0.092, 8.441, 19.555], [7.045, 9.314, 18.088], [1.772, 5.53, 17.096], [8.744, 0.87, 23.73], [3.493, 5.791, 21.918], [6.994, 5.79, 21.918], [8.742, 8.559, 23.678], [8.744, 4.678, 22.206], [8.502, 0.254, 16.366], [10.494, 5.793, 21.914], [1.742, 0.868, 23.728], [10.484, 3.13, 15.646], [10.48, 9.886, 18.087], [1.534, 2.023, 19.413], [0.027, 3.373, 19.639], [3.494, 7.264, 23.305], [5.243, 0.868, 23.73], [3.606, 9.377, 18.099], [0.098, 6.466, 16.164], [10.493, 0.542, 21.918], [9.086, 2.023, 19.198], [3.112, 6.882, 16.586], [5.244, 6.118, 23.73], [0.184, 10.456, 15.601], [6.992, 8.514, 21.722], [10.492, 3.265, 21.724], [9.769, 8.704, 14.971], [8.906, 5.664, 17.46], [8.577, 0.259, 18.396], [6.995, 7.263, 23.305], [1.687, 7.236, 19.076], [7.349, 8.598, 13.391], [5.239, 3.309, 23.679], [8.74, 3.31, 23.68], [9.655, 6.331, 13.572], [6.994, 0.541, 21.918], [5.192, 9.647, 20.099], [8.746, 6.118, 23.73], [5.243, 9.928, 22.205], [8.867, 4.552, 20.111], [3.818, 1.491, 18.517], [3.493, 3.264, 21.72], [3.431, 8.14, 19.673], [5.33, 0.095, 18.288], [1.742, 9.929, 22.203], [5.132, 4.12, 20.016], [5.243, 4.679, 22.206], [5.242, 8.558, 23.678], [8.742, 9.929, 22.205], [6.993, 3.263, 21.722], [1.75, 4.464, 20.167], [1.953, 0.42, 18.205], [1.741, 8.559, 23.676], [0.094, 4.529, 17.937], [5.346, 10.311, 16.233], [3.493, 8.513, 21.721], [10.493, 2.014, 23.306], [3.824, 8.714, 16.07], [1.742, 4.679, 22.206], [1.742, 6.118, 23.73], [5.539, 7.566, 16.078], [5.078, 5.688, 17.315], [8.755, 1.415, 12.593], [1.659, 4.223, 15.632], [7.011, 2.197, 15.917], [5.811, 3.965, 16.182], [1.793, 9.732, 20.011], [7.252, 2.345, 13.836], [5.361, 1.096, 11.028], [7.179, 8.923, 15.592], [9.884, 1.513, 14.568], [7.116, 3.444, 19.452], [2.403, 2.984, 12.485], [8.802, 9.577, 20.091], [2.002, 9.888, 16.375], [6.75, 4.949, 14.042], [8.206, 6.767, 15.772], [5.487, 9.034, 11.563], [7.036, 7.746, 19.596], [10.367, 3.794, 13.619]]}, "structure_after_r2SCAN": {"cell_angstrom": [10.5, 10.5, 29.0], "elements": "O O Si O O O O O O O Si O O O Si Si O O Si Si O O Si Si O O Si O Si Si O Si Si Si Si Si O Si Si O Si O Si O O O O O Si O O O O O O Si O O O O O O O Si O O Si O O O O O Hf O O Hf O O O O O Hf Hf Hf O Hf O O O O Hf O O O Hf O O Hf Hf O O O O O O O Hf O O O Hf Hf Hf O O O O O O O O Hf O O O Hf Hf Hf O Hf O Hf O O Hf O O O O Hf Hf Hf O O Gd Gd O Gd O O O O Gd O Gd Ba O O Ba O O Gd O", "tags": "0101110100101101000010010111110001110000000001010000111101111101111110002112122122111122222122111122112112122111211221212211211212222112112212211111111111111111111", "positions_angstrom": [[8.918, 8.432, 8.448], [3.486, 3.605, 17.852], [9.775, 1.052, 7.214], [1.251, 9.871, 9.88], [10.05, 8.374, 10.94], [7.785, -0.215, 10.704], [4.837, 8.443, 8.046], [0.865, 0.858, 16.799], [6.283, 1.078, 8.662], [0.777, 1.049, 6.627], [6.848, 7.95, 11.949], [5.702, 6.305, 5.618], [3.553, 8.415, 14.055], [4.836, 6.519, 10.02], [7.134, 6.383, 6.49], [2.628, 9.473, 13.303], [3.78, 4.45, 5.363], [2.109, 9.531, 5.502], [1.842, 8.138, 6.344], [5.511, 2.351, 8.016], [9.428, 6.261, 18.714], [2.535, 3.349, 7.317], [4.111, 5.93, 6.014], [7.932, 3.867, 10.449], [6.579, 3.515, 7.794], [1.753, 8.653, 12.241], [0.656, 0.896, 9.928], [4.378, 4.556, 12.028], [1.152, 8.518, 10.785], [9.143, 7.585, 9.846], [4.159, 5.885, 7.637], [8.142, 3.76, 7.516], [2.794, 3.078, 8.886], [10.149, 4.532, 12.655], [1.08, 5.658, 10.155], [9.855, 6.39, 15.099], [8.94, 2.442, 6.915], [2.239, 0.499, 6.2], [9.228, 8.556, 6.858], [8.087, 7.658, 6.088], [5.133, 6.892, 8.481], [8.111, 5.044, 6.491], [3.501, 2.99, 6.052], [4.367, 2.756, 9.085], [4.866, 2.257, 6.542], [0.19, 1.325, 11.39], [2.849, 6.98, 5.695], [6.548, 4.645, 10.565], [3.508, 9.333, 8.376], [3.264, 0.193, 7.482], [6.653, 6.576, 8.032], [2.259, 8.384, 7.913], [7.745, 7.437, 10.651], [10.079, 6.195, 9.6], [1.818, 7.112, 10.248], [4.608, 10.093, 11.233], [0.204, 7.961, 6.4], [2.06, 4.496, 9.494], [7.671, 2.285, 10.655], [6.112, 6.507, 12.335], [3.578, 0.0, 12.429], [1.622, -0.105, 14.131], [8.663, 4.085, 9.027], [6.836, 0.947, 10.206], [3.742, 9.739, 9.913], [8.824, 4.273, 11.747], [5.335, 5.538, 11.225], [1.932, 1.883, 9.546], [0.847, 4.956, 11.638], [9.102, 10.183, 6.605], [2.8, 1.732, 5.27], [9.939, 0.973, 8.834], [10.699, 6.221, 23.168], [5.115, 6.077, 19.04], [8.89, 3.037, 16.208], [7.199, 0.974, 23.17], [6.929, 0.583, 18.147], [1.952, 2.267, 23.542], [3.699, -0.502, 21.78], [7.3, 4.646, 18.18], [10.697, 7.473, 21.584], [3.699, 0.972, 23.168], [3.523, 2.344, 19.412], [0.289, 7.521, 19.434], [7.209, 8.389, 17.947], [2.0, 4.683, 17.058], [8.949, -0.172, 23.594], [3.699, 4.749, 21.782], [7.2, 4.748, 21.782], [8.948, 7.517, 23.542], [8.949, 3.636, 22.069], [8.7, -0.593, 16.333], [10.7, 4.751, 21.778], [1.948, -0.174, 23.592], [10.706, 2.4, 15.588], [10.659, 9.022, 18.03], [1.754, 1.065, 19.346], [0.235, 2.404, 19.492], [3.699, 6.222, 23.169], [5.449, -0.174, 23.594], [3.78, 8.45, 17.949], [0.285, 5.593, 16.153], [10.698, -0.5, 21.781], [9.281, 1.073, 19.107], [3.242, 6.051, 16.419], [5.45, 5.076, 23.594], [0.302, 9.783, 15.603], [7.198, 7.472, 21.585], [10.698, 2.223, 21.588], [10.028, 7.97, 15.036], [9.108, 4.764, 17.397], [8.726, -0.665, 18.336], [7.2, 6.221, 23.169], [1.877, 6.305, 18.903], [7.58, 8.564, 13.252], [5.445, 2.267, 23.542], [8.946, 2.268, 23.544], [9.775, 5.796, 13.598], [7.199, -0.501, 21.782], [5.365, 8.658, 19.958], [8.951, 5.076, 23.594], [5.449, 8.886, 22.069], [9.101, 3.593, 19.964], [4.009, 0.561, 18.401], [3.699, 2.222, 21.584], [3.629, 7.204, 19.523], [5.504, -0.839, 18.158], [1.948, 8.886, 22.067], [5.312, 3.161, 19.926], [5.449, 3.636, 22.07], [5.448, 7.516, 23.542], [8.948, 8.887, 22.069], [7.199, 2.221, 21.586], [1.945, 3.491, 20.029], [2.153, -0.508, 18.138], [1.947, 7.517, 23.54], [0.32, 3.584, 17.778], [5.464, 9.394, 16.136], [3.699, 7.471, 21.585], [10.699, 0.972, 23.17], [3.937, 7.886, 15.895], [1.948, 3.637, 22.07], [1.948, 5.076, 23.594], [5.641, 6.706, 15.775], [5.276, 4.827, 17.098], [8.851, 0.67, 12.499], [1.922, 3.424, 15.512], [7.364, 1.422, 15.69], [6.046, 3.132, 15.956], [2.012, 8.75, 19.896], [7.369, 1.765, 13.608], [5.434, 0.962, 11.052], [7.318, 8.146, 15.498], [9.834, 0.846, 14.606], [7.298, 2.511, 19.296], [2.579, 2.738, 12.643], [8.984, 8.596, 19.975], [2.117, 9.058, 16.306], [6.73, 4.278, 13.794], [8.398, 6.038, 15.82], [5.558, 8.856, 11.542], [7.224, 6.775, 19.456], [10.537, 3.279, 13.571]]}, "run_times": ["melt and quench of 2 cells with the learned potential PET-MAD, 64 runs (163 atoms): 2,073 to 5,103 s each on 4 vCPUs (AMD EPYC, Intel Xeon).", "r²SCAN relaxation in VASP, 128 runs (163 atoms): 1,079 to 4,768 s each on 16 vCPUs (AMD EPYC, Intel Xeon).", "HSE06 single point in VASP, 4 runs (163 atoms): 1,829 to 2,457 s each on 16 vCPUs (AMD EPYC, Intel Xeon)."]}